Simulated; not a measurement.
{"material": "amorphous Ta₇₆Mo₁₉Ni₅", "nominal_atomic_percent": {"Mo": 19.0, "Ni": 5.0, "Ta": 76.0}, "how_its_cells_were_made": "The learned potential PET-MAD-S 1.6 cooled 6 melts of about 100 atoms (starting temperature 2700 to 3100 K) at 21 to 72 K/ps, with its pressure corrected to DFT's, to 45% of their starting temperature, and then to 300 K in a few ps. VASP, in r²SCAN at one k-point, without spin, then relaxed each glass's atoms and volume at 0 K. So fast a quench leaves more disorder than a real glass has, and the composition may really crystallise or unmix.", "cell": "Number 4 of 6. One cell's values scatter about the glass's.", "atoms_in_the_cell": {"Mo": 19, "Ni": 5, "Ta": 76}, "structure": {"method": "A learned potential's quench, relaxed in r²SCAN by VASP.", "cubic_cell_side_angstrom": 12.11, "positions_angstrom": {"Mo": [[11.03, 11.73, 6.11], [11.31, 8.02, 1.48], [7.83, 5.16, 11.62], [0.32, 9.33, 6.05], [5.48, 0.93, 8.51], [2.81, 4.86, 0.22], [9.56, 1.8, 6.05], [7.6, 3.83, 1.71], [9.21, 9.36, 0.64], [3.7, 5.73, 7.31], [7.58, 5.89, 3.9], [3.55, 3.35, 9.83], [4.13, 9.98, 11.54], [9.46, 11.87, 11.75], [11.82, 1.02, 11.15], [6.79, 7.21, 9.08], [1.47, 1.95, 4.86], [1.15, 5.96, 1.83], [4.82, 9.19, 1.8]], "Ni": [[0.38, 1.32, 7.11], [10.97, 7.36, 6.03], [4.93, 8.13, 7.0], [11.37, 5.39, 7.6], [3.41, 7.17, 5.26]], "Ta": [[3.3, 11.01, 8.94], [5.13, 5.48, 10.53], [6.16, 1.17, 5.84], [6.0, 11.33, 3.35], [7.16, 3.59, 5.26], [5.92, 10.25, 9.38], [1.91, 5.01, 4.4], [11.5, 11.13, 1.4], [9.52, 7.32, 11.04], [7.16, 1.3, 0.82], [0.4, 6.86, 11.54], [8.82, 11.44, 2.27], [9.4, 2.68, 10.83], [5.05, 3.34, 0.56], [4.04, 0.17, 1.49], [1.99, 11.35, 6.3], [1.03, 7.91, 3.97], [6.6, 6.15, 6.54], [8.72, 7.79, 5.14], [0.91, 10.97, 3.74], [11.41, 9.8, 11.03], [5.59, 2.18, 3.13], [10.17, 0.25, 9.03], [7.22, 9.03, 7.1], [1.77, 3.79, 7.47], [5.07, 5.04, 3.71], [3.34, 9.74, 4.14], [10.75, 5.25, 9.94], [3.5, 7.33, 12.05], [1.86, 8.92, 10.32], [5.69, 8.19, 4.48], [8.14, 1.46, 3.63], [0.19, 3.45, 2.55], [11.07, 2.92, 8.38], [10.48, 9.43, 3.67], [0.43, 3.73, 11.06], [5.85, 6.33, 1.51], [6.52, 3.0, 10.41], [1.12, 6.42, 6.57], [3.6, 0.53, 4.28], [1.26, 0.89, 2.02], [4.96, 10.82, 6.36], [10.96, 0.93, 3.81], [3.4, 1.4, 7.1], [10.53, 4.95, 0.74], [11.86, 7.95, 8.79], [3.4, 7.07, 2.76], [1.75, 9.22, 1.31], [5.42, 3.7, 7.82], [8.08, 4.84, 8.87], [9.66, 3.77, 3.55], [9.25, 7.19, 8.06], [11.14, 6.01, 3.8], [2.42, 2.17, 12.05], [7.45, 8.89, 2.56], [0.49, 10.88, 8.65], [1.83, 11.53, 11.51], [10.0, 9.69, 7.19], [8.12, 2.29, 8.1], [1.68, 1.38, 9.33], [4.06, 3.3, 5.4], [4.31, 7.96, 9.42], [6.69, 10.77, 0.24], [6.61, 8.07, 11.63], [8.28, 10.82, 4.96], [7.89, 11.66, 7.54], [3.03, 3.06, 2.64], [8.82, 6.74, 1.74], [4.67, 0.66, 10.98], [10.22, 1.91, 1.33], [9.39, 4.88, 6.26], [8.61, 9.79, 9.84], [2.47, 8.71, 7.44], [2.11, 6.03, 9.52], [11.73, 3.58, 5.49], [7.49, 0.39, 10.18]]}}, "density": {"method": "The volume that VASP's r²SCAN gave after the learned potential's quench.", "known_error": "Against 31 measured amorphous metals it was 3% high on average, and its root-mean-square error in a change was 9%.", "g_per_cm3": 14.8}, "resistivity": {"method": "Calculated by the Kubo–Greenwood formula, in r²SCAN without spin, by our plane-wave PAW DFT code, at 500 eV on a shifted 3×3×3 mesh. The formula's delta function is broadened to a half-width of 0.1 eV at 1/e of its height. The conductivity is averaged over the axes. The structure is VASP's relaxed one, with no thermal motion, so the temperature enters only by the Fermi function. Spin–orbit coupling, localisation beyond the cell, and a real sample's impurities, voids and surfaces are left out.", "known_error": "It narrowly missed our bar on 93 measured amorphous metals with under 40% of Mn, Fe and Co. It was about 10% low on average, and the root-mean-square error of the logarithm was 26% (32% among films), against 53% for one constant. By a split made afterwards, the 71 that are based on transition metals give 21% against 28%, with 83% of clearly different pairs in the right order, where our bar is 85%. All ten that measure over 300 µΩ cm came out at 0.4 to 0.7 of that. Only one of the 93 held nitrogen, and none was a boride or phosphide of an early transition metal.", "cautions": ["Some of these results are doubtful; see the notes after them."], "at_300_k_microohm_cm": 142.0, "at_other_broadenings_microohm_cm": {"0.05 eV": 143.0, "0.2 eV": 136.0, "0.4 eV": 132.0}, "notes_on_the_results": {"cautions": ["In this cell, the program found no broadening at which the conductivity is level at 300 K.", "Among the checked alloys that were calculated at 100 to 200 µΩ cm, one constant did as well as this method (22%), so a small difference from another such alloy may not be real."]}}, "density_of_states": {"method": "Our sums over the same levels, in r²SCAN without spin, by our plane-wave PAW DFT code, each broadened by exp(−x²/s²) with s = 0.15 eV, and counting both spins.", "known_error": "It wasn't checked against measurements. A measured Sommerfeld coefficient is larger than the bare one, by the electrons' coupling to vibrations and spins.", "at_the_fermi_level_per_ev_and_atom": 0.85}, "run_times": ["r²SCAN ground state and Kubo–Greenwood sums in our DFT code (100 atoms): 439 s on 16 vCPUs (AMD EPYC)."]}